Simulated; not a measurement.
{"formula": "CaAlSi", "space_group": "P-6m2", "property": "phonon spectrum", "method": {"name": "harmonic phonons by finite displacements in r²SCAN", "program": "The DFT code for the forces and phonopy 4.13 for the interpolation, with our own scripts for the force constants and sums", "known_error": "In our tests on crystals that r²SCAN makes metals without moments, the entropy at 298 K was typically 2% from the measured one and at worst 13% too low (13 crystals), the highest optical frequency at Γ, without any longitudinal shift, typically 4% and at worst 14% (14), and the zone's boundary wasn't tested."}, "notes": ["The force constants are from frozen waves at 8 distinct wavevectors, on a superlattice that is at least 14 Å across. The softest waves were calculated again with more k-points.", "The electrons are smeared by 0.15 eV, which weakens any anomaly that comes from the Fermi surface.", "The sums over the modes are given whether or not the crystal survives to each temperature, and leave out anharmonicity, thermal expansion and the electrons' part.", "The k-points can move a metal's low modes far: in our tests a denser mesh raised one by half in one metal, and made a large imaginary one real in another.", "An instability that the Fermi surface causes between the calculated wavevectors could be missed, as could a weak one to a uniform strain.", "The Debye temperature is that of a Debye spectrum with the same mean frequency, and can lie far from the usual one, which rests on the sound waves.", "The dispersion's lines are in the reciprocal axes of the conventional cell, and run from Γ up to the wave that doubles the primitive cell. A point with * is interpolated, which is least sure for the lowest branches, and can make a real mode imaginary."], "structure": {"cell": {"a": 4.191, "c": 21.903}, "sites": [["Ca", "1a", 0, 0, 0], ["Ca", "2g", 0, 0, 0.1988], ["Ca", "2g", 0, 0, 0.4006], ["Al", "1d", "1/3", "2/3", 0.5], ["Al", "2h", "1/3", "2/3", 0.307], ["Al", "2i", "2/3", "1/3", 0.0882], ["Si", "1f", "2/3", "1/3", 0.5], ["Si", "2h", "1/3", "2/3", 0.1065], ["Si", "2i", "2/3", "1/3", 0.2937]], "relaxed_in": "r²SCAN", "starting_structure": "a calculated one from the Materials Project"}, "values": {"has_imaginary_modes": false, "highest_frequency_cm-1": 458, "optical_frequencies_at_gamma_cm-1": [39, 60, 60, 66, 66, 71, 80, 98, 113, 117, 117, 120, 120, 127, 142, 150, 163, 163, 166, 166, 169, 186, 186, 192, 195, 195, 196, 206, 206, 213, 215, 223, 432, 432, 433, 433, 446, 446, 446, 446, 457, 457], "frequencies_at_zone_boundary_cm-1": {"A": [32, 32, 32, 32, 37, 41, 67, 89, 89, 92, 96, 96, 105, 119, 122, 135, 135, 141, 153, 153, 160, 169, 176, 176, 182, 182, 187, 196, 196, 204, 206, 206, 208, 217, 222, 432, 432, 434, 434, 446, 446, 446, 446, 458, 458], "M": [50, 71, 103, 119, 123, 123, 125, 129, 137, 142, 142, 146, 149, 150, 151, 162, 162, 169, 169, 173, 177, 180, 181, 182, 184, 186, 187, 191, 204, 204, 327, 329, 330, 332, 332, 366, 370, 373, 375, 383, 408, 414, 425, 425, 438], "L": [52, 71, 104, 120, 121, 123, 127, 129, 137, 141, 142, 147, 149, 150, 151, 162, 162, 169, 170, 173, 177, 180, 181, 182, 184, 186, 188, 191, 204, 204, 327, 328, 331, 331, 332, 366, 370, 374, 374, 383, 408, 414, 425, 425, 438]}, "dispersion_cm-1": {"(ζ, 0, 0)": {"ζ = 0": [0, 0, 0, 39, 60, 60, 66, 66, 71, 80, 98, 113, 117, 117, 120, 120, 127, 142, 150, 163, 163, 166, 166, 169, 186, 186, 192, 195, 195, 196, 206, 206, 213, 215, 223, 432, 432, 433, 433, 446, 446, 446, 446, 457, 457], "ζ = 1/4*": [46, 72, 91, 91, 91, 96, 105, 107, 112, 112, 125, 135, 141, 141, 145, 146, 157, 159, 165, 172, 173, 177, 184, 186, 188, 190, 199, 201, 205, 210, 231, 236, 240, 242, 245, 412, 415, 418, 421, 423, 423, 432, 432, 432, 446], "ζ = 1/2": [50, 71, 103, 119, 123, 123, 125, 129, 137, 142, 142, 146, 149, 150, 151, 162, 162, 169, 169, 173, 177, 180, 181, 182, 184, 186, 187, 191, 204, 204, 327, 329, 330, 332, 332, 366, 370, 373, 375, 383, 408, 414, 425, 425, 438]}, "(ζ, ζ, 0)": {"ζ = 0": [0, 0, 0, 39, 60, 60, 66, 66, 71, 80, 98, 113, 117, 117, 120, 120, 127, 142, 150, 163, 163, 166, 166, 169, 186, 186, 192, 195, 195, 196, 206, 206, 213, 215, 223, 432, 432, 433, 433, 446, 446, 446, 446, 457, 457], "ζ = 1/3": [47, 59, 105, 127, 128, 131, 133, 143, 149, 154, 154, 156, 158, 160, 164, 164, 166, 167, 170, 170, 174, 174, 176, 182, 202, 208, 208, 217, 223, 239, 323, 323, 323, 326, 333, 344, 345, 345, 348, 354, 410, 414, 425, 425, 438], "ζ = 1/2": [50, 71, 103, 119, 123, 123, 125, 129, 137, 142, 142, 146, 149, 150, 151, 162, 162, 169, 169, 173, 177, 180, 181, 182, 184, 186, 187, 191, 204, 204, 327, 329, 330, 332, 332, 366, 370, 373, 375, 383, 408, 414, 425, 425, 438]}, "(0, 0, ζ)": {"ζ = 0": [0, 0, 0, 39, 60, 60, 66, 66, 71, 80, 98, 113, 117, 117, 120, 120, 127, 142, 150, 163, 163, 166, 166, 169, 186, 186, 192, 195, 195, 196, 206, 206, 213, 215, 223, 432, 432, 433, 433, 446, 446, 446, 446, 457, 457], "ζ = 1/4*": [16, 16, 20, 47, 47, 49, 63, 78, 78, 88, 101, 106, 106, 116, 125, 129, 129, 140, 155, 157, 157, 169, 172, 172, 184, 184, 189, 196, 196, 200, 206, 206, 211, 216, 223, 432, 432, 434, 434, 446, 446, 446, 446, 457, 457], "ζ = 1/2": [32, 32, 32, 32, 37, 41, 67, 89, 89, 92, 96, 96, 105, 119, 122, 135, 135, 141, 153, 153, 160, 169, 176, 176, 182, 182, 187, 196, 196, 204, 206, 206, 208, 217, 222, 432, 432, 434, 434, 446, 446, 446, 446, 458, 458]}}, "density_of_states": {"bin_width_cm-1": 25, "percent_of_modes": [0, 2, 3, 3, 9, 13, 14, 15, 8, 2, 2, 2, 4, 1, 3, 4, 7, 9, 0]}, "mean_frequency_cm-1": 222, "mean_frequency_by_element_cm-1": {"Ca": 161, "Al": 252, "Si": 253}, "debye_temperature_of_the_mean_frequency_K": 425, "widest_gap_cm-1": 11, "branch_groups": [{"branches": 35, "range_cm-1": [0, 333], "kinetic_energy_percent": {"Ca": 43, "Si": 30, "Al": 27}}, {"branches": 10, "range_cm-1": [344, 458], "kinetic_energy_percent": {"Al": 55, "Si": 44}}], "zero_point_energy_meV_per_atom": 41.2, "vibrational_free_energy_meV_per_atom": {"50 K": 41, "100 K": 38, "200 K": 24, "298 K": -1, "600 K": -117, "1000 K": -330}, "vibrational_entropy_J_per_K_mol_atoms": {"50 K": 2.1, "100 K": 8.2, "200 K": 19.7, "298 K": 28.2, "600 K": 44.5, "1000 K": 57.1}, "isochoric_heat_capacity_J_per_K_mol_atoms": {"50 K": 5.0, "100 K": 12.8, "200 K": 19.8, "298 K": 22.3, "600 K": 24.2, "1000 K": 24.7}, "isochoric_specific_heat_at_298_K_J_per_g_K": 0.703, "mean_on_site_force_constant_N_per_m": {"Ca": 66, "Al": 129, "Si": 130}, "rms_displacement_along_one_axis_at_298_K_Å": {"Ca": 0.102, "Al": 0.128, "Si": 0.097}, "rms_displacement_along_one_axis_at_0_K_Å": {"Ca": 0.054, "Al": 0.062, "Si": 0.056}, "rms_displacement_by_axis_at_298_K_Å": {"Ca": {"c": 0.095, "perpendicular to c": 0.106}, "Al": {"c": 0.191, "perpendicular to c": 0.08}, "Si": {"c": 0.126, "perpendicular to c": 0.078}}}, "ground_state": {"method": "r²SCAN", "program": "dft", "energy_above_hull_meV_per_atom": 0, "magnetic_order": "none"}, "notes_on_the_results": {"notes": ["The zone's boundary is listed only where a wave doubles the cell. The softest mode there has 42% of its kinetic energy on Ca, 30% on Si and 28% on Al, and moves the atoms mostly perpendicular to c."]}, "run_times": {"this_property": ["r²SCAN single point, 105 runs: from 14 s (15 atoms, 576 k-points) to 15 min (90 atoms, 96 k-points) on 16 vCPUs, summing to 7.6 h.", "phonopy, phonon spectrum and thermal properties from given force constants (15 atoms): 2 s on 4 vCPUs (AMD EPYC).", "phonopy, phonon density of states from given force constants (15 atoms): 2 s on 4 vCPUs (AMD EPYC).", "phonopy, phonon dispersion from given force constants (15 atoms): 1 s on 4 vCPUs (AMD EPYC).", "Together these used 122 vCPU-hours."]}}